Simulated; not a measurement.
{"material": "YRh", "space_group": "Pm-3m (221)", "method": "Plane-wave PAW DFT in our DFT code, on a perfect, fully ordered crystal, which may really be disordered, or stable only at another pressure or temperature. The main method, r²SCAN, relaxed it at 0 K within its space group, and searched its primitive cell for a lower electronic or magnetic state. Its Fermi surface is in r²SCAN, PBEsol, LAK (the meta-GGA of Lebeda, Aschebrock and Kümmel), HSE06 and r²SCAN with spin–orbit coupling, all from that structure and any moments, with no further search. Spin–orbit coupling is left out unless it's named. The interpolated bands were cut into sheets at a row of energies, for a thermal mean at 295 K, and Chambers's formula was summed over the electrons' semiclassical orbits on them, without magnetic breakdown. Except in any section on phonons, the scattering isn't calculated. Every state is assumed to have either the same mean free path λ or the same relaxation time, whose size then cancels from the weak-field Hall coefficient. In r²SCAN, PBEsol, LAK, HSE06 and r²SCAN with spin–orbit coupling the sheets are the program's coarser ones, since the run with the usual ones failed. The Hall tensors for assumed scattering in r²SCAN, PBEsol, LAK, HSE06 and r²SCAN with spin–orbit coupling, at 295 K, and any bands' parts of them, come instead from further runs, in which our own code summed the weak-field limit of Chambers's formula over the sheets' triangles, with no orbits. Those sheets were cut at the usual accuracy. In r²SCAN and PBEsol that sum took a denser row of energies, since its terms change sharply with energy.", "definitions": "The Hall tensor R is that of E = (R B) × J, and is negative for electrons. Its mean is a third of its trace. The Hall density is 1/|eR|, from that mean, and counts the carriers only for a single round pocket. ρλ is the resistivity times an equal path, and its mean is that of the mean conductivity. The Hall mobility is the size of the mean R over the mean resistivity, so in an anisotropic metal it mixes directions. It's left out where the anisotropy is extreme, or puts it above the mobility for every choice of axes. The ballistic conductance is per area of the named plane. x lies along a, y in the plane of a and b, and z at right angles to both.", "tests": "Our tests, as shares of a Hall tensor's largest component (or of 0.5e-10 m³/C, if that is more), for assumed scattering: in the main method, finer meshes and sheets moved about 4,000 metals' tensors at 0 K by a median 0.3%, about one in 100 by over 10%, and the worst by 56%. Our own sum over the triangles stands in for the orbits where the usual sheets failed, where ρλ differs over tenfold between directions, or where the tensors at 0 and 295 K lie very far apart. In PBEsol, VASP with BoltzTraP2 repeated 131 cells of up to 8 atoms within a median 2.5% for equal paths and 5% for equal times, though a tenth were over about 20% off, and the worst 73%. The finer settings moved the mean transverse magnetoresistance at 100 T nm by a median 0.3% of itself and up to 20%, where it's over 0.001%. HSE06's k-mesh is twice as coarse as the others', and neither it nor the phonons' meshes were tested.", "lab_check": "Our Hall coefficients missed their lab check, which was fixed beforehand for equal paths. In 15 nonmagnetic compounds at room temperature, two of them silicides and none an aluminide, the main method's differed from the measured ones by a median 59%, with one sign wrong, and 5 of 14 elements' signs were wrong too. For equal times the compounds' differed by 57%, with no sign wrong. With the phonons' own scattering they differed by 39%, with no sign wrong, in the 14 that gave a value. Most of the measurements are of films or were read off figures, and three doubtful ones were left out. Other studies of three of our worst misses, which we looked for only afterwards, differ from those used by up to tenfold and lie nearer to ours, so these figures may overstate our errors up to twofold.", "series": ["The Rh–Y system: Hall coefficients", "Crystals in Pm-3m with 1 Rh and 1 X in the primitive cell: Hall coefficients", "Crystals in Pm-3m with 1 Y and 1 X in the primitive cell: Hall coefficients"], "doubts": ["Some of these results are doubtful; see the notes after them."], "with_the_phonons'_scattering": {"method": "The linearised Boltzmann equation was solved at 295 K, at each functional's own 0 K lattice and without spin–orbit coupling, with harmonic phonons and their couplings from density-functional perturbation theory. It leaves out thermal expansion, anharmonicity, defects and all other scattering. The mean free path is ρλ over the resistivity, averaged over three axes.", "doubts": ["Some of these results are doubtful; see the notes after them."], "by_method": {"r²SCAN": {"Hall_coefficient_1e-10_m3_C": 0.926, "resistivity_uohm_cm": 5.54, "mean_free_path_nm": 26.5, "Hall_mobility_cm2_V_s": 17.0, "cell_lengths_A": [3.416, 3.416, 3.416]}, "PBEsol": {"Hall_coefficient_1e-10_m3_C": 0.725, "resistivity_uohm_cm": 6.64, "mean_free_path_nm": 22.0, "Hall_mobility_cm2_V_s": 11.0, "cell_lengths_A": [3.383, 3.383, 3.383]}, "RPBE": {"Hall_coefficient_1e-10_m3_C": -0.026, "resistivity_uohm_cm": 6.5, "mean_free_path_nm": 23.6, "cell_lengths_A": [3.464, 3.464, 3.464]}}, "the_resistivity's_lab_check": "This method missed its lab check. At room temperature the main method differed from the measured phonon-limited resistivities of 10 compounds by a factor of 1.6 on average (7 too low). Studies of one compound can differ by 70%. It differed from 16 less certain values, most of which include defects' resistance, by a factor of 1.9 on average (15 too low).", "notes_on_the_results": {"doubts": ["In RPBE the program puts the Hall tensor's numerical error at over 5%.", "In r²SCAN, PBEsol and RPBE the resistivity hadn't converged with the scattering's mesh."]}}, "Hall_coefficient_at_295_K_for_assumed_scattering_1e-10_m3_C": {"r²SCAN": {"equal_mean_free_paths": -0.258, "equal_relaxation_times": 1.04}, "PBEsol": {"equal_mean_free_paths": -0.607, "equal_relaxation_times": 0.348}, "LAK": {"equal_mean_free_paths": 0.246, "equal_relaxation_times": 2.02}, "HSE06": {"equal_mean_free_paths": 0.119, "equal_relaxation_times": 1.84}, "r²SCAN with spin–orbit coupling": {"equal_mean_free_paths": -0.133, "equal_relaxation_times": -0.059}}, "its_mean_for_equal_paths": {"sign": "The methods disagree on its sign.", "range_across_methods_1e-10_m3_C": 0.853, "as_percent_of_their_mean_size": 310.0, "equal_times_give_the_opposite_sign_in": ["r²SCAN", "PBEsol"]}, "from_that_mean": {"LAK": {"sign": "as of holes", "Hall_density_1e22_per_cm3": 25.4, "Hall_density_per_atom": 5.06, "Hall_mobility_for_each_nm_of_path_cm2_V_s": 0.167}, "HSE06": {"sign": "as of holes", "Hall_density_1e22_per_cm3": 52.3, "Hall_density_per_atom": 10.4, "Hall_mobility_for_each_nm_of_path_cm2_V_s": 0.0802}}, "by_band_in_r²SCAN_for_equal_paths": {"about": "The bands near the Fermi level, upwards in energy, but for those with next to no part. Two that a screw axis sticks together on a face of the zone count as one.", "bands": [{"percent_of_the_conductivity": 52.3, "part_of_the_mean_Hall_coefficient_1e-10_m3_C": 3.79}, {"percent_of_the_conductivity": 41.7, "part_of_the_mean_Hall_coefficient_1e-10_m3_C": -3.43}, {"percent_of_the_conductivity": 6.0, "part_of_the_mean_Hall_coefficient_1e-10_m3_C": -0.613}]}, "magnetoresistance": {"about": "The rise of the resistivity in a field, in % and to no finer than 0.001, for equal paths. It depends only on the field times the path. A mean is over fields and currents along x, y and z. These values have no lab check.", "transverse_mean": {"r²SCAN": {"100 T nm": 3.8, "1000 T nm": 68.0}, "PBEsol": {"100 T nm": 4.1, "1000 T nm": 68.0}, "LAK": {"100 T nm": 3.5, "1000 T nm": 65.0}, "HSE06": {"100 T nm": 3.4, "1000 T nm": 64.0}, "r²SCAN with spin–orbit coupling": {"100 T nm": 3.5, "1000 T nm": 67.0}}, "longitudinal_mean": {"r²SCAN": {"100 T nm": 0.33, "1000 T nm": 3.9}, "PBEsol": {"100 T nm": 0.34, "1000 T nm": 4.3}, "LAK": {"100 T nm": 0.3, "1000 T nm": 3.8}, "HSE06": {"100 T nm": 0.31, "1000 T nm": 4.0}, "r²SCAN with spin–orbit coupling": {"100 T nm": 0.32, "1000 T nm": 4.1}}}, "Fermi_surface": {"r²SCAN": {"rho_lambda_1e-16_ohm_m2": 14.6, "mean_speed_1e5_m_s": 6.36, "ballistic_conductance_1e15_S_m2": {"(001)": 0.478, "(110)": 0.517, "(111)": 0.534}}, "PBEsol": {"rho_lambda_1e-16_ohm_m2": 15.0, "mean_speed_1e5_m_s": 5.79, "ballistic_conductance_1e15_S_m2": {"(001)": 0.467, "(110)": 0.503, "(111)": 0.517}}, "LAK": {"rho_lambda_1e-16_ohm_m2": 14.7, "mean_speed_1e5_m_s": 6.86, "ballistic_conductance_1e15_S_m2": {"(001)": 0.481, "(110)": 0.516, "(111)": 0.532}}, "HSE06": {"rho_lambda_1e-16_ohm_m2": 14.9, "mean_speed_1e5_m_s": 8.21, "ballistic_conductance_1e15_S_m2": {"(001)": 0.481, "(110)": 0.51, "(111)": 0.522}}, "r²SCAN with spin–orbit coupling": {"rho_lambda_1e-16_ohm_m2": 15.3, "mean_speed_1e5_m_s": 6.13, "ballistic_conductance_1e15_S_m2": {"(001)": 0.461, "(110)": 0.495, "(111)": 0.51}}}, "at_0_K": {"Hall_coefficient_1e-10_m3_C": {"r²SCAN": {"equal_mean_free_paths": 0.258, "equal_relaxation_times": 2.22}}, "largest_change_of_a_component_with_finer_meshes_and_sheets_in_r²SCAN": {"equal_mean_free_paths": {"1e-10_m3_C": 0.002, "percent_of_the_largest_component": 0.9}, "equal_relaxation_times": {"1e-10_m3_C": 0.006, "percent_of_the_largest_component": 0.3}}}, "copper_calculated_likewise": {"Hall_coefficient_at_295_K_1e-10_m3_C": {"with_the_phonons'_scattering": {"r²SCAN": -0.399, "PBEsol": -0.389, "RPBE": -0.477}, "equal_mean_free_paths": {"r²SCAN": -0.357, "PBEsol": -0.358, "LAK": -0.35, "HSE06": -0.375}, "equal_relaxation_times": {"r²SCAN": -0.452, "PBEsol": -0.453, "LAK": -0.444, "HSE06": -0.472}}, "transverse_magnetoresistance_at_100_T_nm_percent": {"r²SCAN": 0.027, "PBEsol": 0.027, "LAK": 0.027, "HSE06": 0.028}}, "structure_in_r²SCAN": {"conventional_cell": {"lengths_A": [3.4163, 3.4163, 3.4163], "angles_deg": [90.0, 90.0, 90.0]}, "primitive_vectors_A": [[3.4163, 0.0, 0.0], [0.0, 3.4163, 0.0], [0.0, 0.0, 3.4163]], "fractional_sites": [["Y", 0.0, 0.0, 0.0], ["Rh", 0.5, 0.5, 0.5]]}, "notes_on_the_results": {"doubts": ["The mean Hall coefficient's sign depends on the scattering: r²SCAN's for equal paths is the opposite of that for equal times and the phonons' own scattering in r²SCAN and PBEsol, and so may be wrong.", "In r²SCAN its bands' parts of the mean Hall coefficient for equal paths nearly cancel, so unequal scattering could change even its sign."]}, "run_times": ["r²SCAN relaxation of the crystal, with a search for lower electronic states, in our DFT code (2 atoms): 25 s on 32 vCPUs (Intel Xeon).", "r²SCAN Fermi sheets at 295 K, with their orbits in a magnetic field, in our DFT code, in which at least one calculation stopped for want of memory: 55 s on 16 vCPUs (Intel Xeon).", "r²SCAN Fermi sheets at 295 K, with their orbits in a magnetic field, in our DFT code (2 atoms): 24 s on 16 vCPUs (AMD EPYC 9R45).", "r²SCAN Fermi sheets at 0 K, with their orbits in a magnetic field, in our DFT code, 2 runs (2 atoms): 31 to 82 s each on 16 vCPUs (AMD EPYC 9755, Intel Xeon).", "PBEsol Fermi sheets at 295 K, with their orbits in a magnetic field, in our DFT code, in which at least one calculation stopped for want of memory: 37 s on 16 vCPUs (Intel Xeon).", "PBEsol Fermi sheets at 295 K, with their orbits in a magnetic field, in our DFT code (2 atoms): 13 s on 16 vCPUs (AMD EPYC 9R45).", "LAK Fermi sheets at 295 K, with their orbits in a magnetic field, in our DFT code, in which at least one calculation stopped for want of memory: 16 s on 16 vCPUs (AMD EPYC 9R45).", "LAK Fermi sheets at 295 K, with their orbits in a magnetic field, in our DFT code (2 atoms): 45 s on 16 vCPUs (AMD EPYC 9755).", "HSE06 Fermi sheets at 295 K, with their orbits in a magnetic field, in our DFT code, in which at least one calculation stopped for want of memory: 57 s on 16 vCPUs (Intel Xeon).", "HSE06 Fermi sheets at 295 K, with their orbits in a magnetic field, in our DFT code (2 atoms): 15 s on 16 vCPUs (AMD EPYC 9R45).", "r²SCAN with spin–orbit coupling Fermi sheets at 295 K, with their orbits in a magnetic field, in our DFT code, in which at least one calculation stopped for want of memory: 70 s on 16 vCPUs (AMD EPYC).", "r²SCAN with spin–orbit coupling Fermi sheets at 295 K, with their orbits in a magnetic field, in our DFT code (2 atoms): 18 s on 16 vCPUs (AMD EPYC 9R45).", "r²SCAN phonons and their Hall coefficient, in our DFT code (2 atoms): 272 s on 32 vCPUs (Intel Xeon).", "PBEsol relaxation of the crystal, with a search for lower electronic states, in our DFT code (2 atoms): 24 s on 32 vCPUs (Intel Xeon).", "PBEsol phonons and their Hall coefficient, in our DFT code (2 atoms): 196 s on 32 vCPUs (AMD EPYC).", "RPBE relaxation of the crystal, with a search for lower electronic states, in our DFT code (2 atoms): 32 s on 32 vCPUs (Intel Xeon).", "RPBE phonons and their Hall coefficient, in our DFT code (2 atoms): 159 s on 32 vCPUs (Intel Xeon).", "r²SCAN Fermi sheets at 295 K, for the sum over their triangles, in our DFT code, 2 runs (2 atoms): 314 to 516 s each on 16 vCPUs (Intel Xeon).", "PBEsol Fermi sheets at 295 K, for the sum over their triangles, in our DFT code, 2 runs (2 atoms): 121 to 570 s each on 16 vCPUs (AMD EPYC, AMD EPYC 9755).", "LAK Fermi sheets at 295 K, for the sum over their triangles, in our DFT code (2 atoms): 158 s on 16 vCPUs (Intel Xeon).", "HSE06 Fermi sheets at 295 K, for the sum over their triangles, in our DFT code (2 atoms): 181 s on 16 vCPUs (Intel Xeon).", "r²SCAN with spin–orbit coupling Fermi sheets at 295 K, for the sum over their triangles, in our DFT code (2 atoms): 134 s on 16 vCPUs (AMD EPYC)."]}